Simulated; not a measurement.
{"property": "core-level binding energies and their shifts (XPS)", "surface": "bare amorphous InGaZnO₄", "species": "AlMe2Cl (chlorodimethylaluminium), adsorbed whole. Its Al is bonded to 1 O of the surface; its Cl is bonded to 1 Zn of the surface.", "structure_from": "r²SCAN+rVV10 in our DFT code relaxed it, after a search with a learned potential. It's the lowest structure found in which the adsorbate stays whole, but the search also met a lower product of a reaction. In that functional it lies at -3.03 eV from the clean slab and the free adsorbate.", "series": ["Core levels after adsorption of the methylaluminium chlorides on bare amorphous InGaZnO₄, changing the number of Cl", "Core levels after adsorption of compounds of Al on bare amorphous InGaZnO₄, changing the ligands"], "slab": "The slab was cut from a glass that the learned potential PET-MAD-S 1.6 quenched from the melt, and that r²SCAN+rVV10 relaxed to zero stress. Its lower part is held, and carries three split water molecules. That potential placed the water, and annealed the slab, and r²SCAN+rVV10 then chose among several forms. Here its cell has 51 O, 12 Zn, 12 In, 12 Ga, 12 H, Al, 2 C and Cl in all, on 1.16 nm², which makes 0.86 of the added species per nm². This is one patch of 1.2 nm² of one glass, whose sites differ from each other and from other patches'.", "definition": "A binding energy is the energy that takes one electron out of that atom's core shell, with the other electrons relaxed and the nuclei held, as in the main line of an X-ray photoelectron spectrum (XPS). It counts from the clean face's vacuum level, with the substrate's own lines held where they are on the clean face, as spectra are aligned in practice. A measured spectrum counts from the sample's Fermi level, and so lies several eV lower, so it's the distances between the lines here, the substrate's included, that compare with one. A shift is this line less the other, so that a positive one is a higher binding energy. Its initial-state part is the change in the depth of the shell's Kohn–Sham level without a hole, and its final-state part is the rest, which is negative where the hole is better screened. Satellites, multiplets and vibrations are left out.", "method": "Plane-wave PAW DFT in VASP 6.6.1, in r²SCAN, HSE06 and PBEsol, all on that one structure, with a cutoff of 450 eV, real-space projectors, Gaussian smearing of 0.05 eV, the Γ point, and the Coulomb kernel cut off across the vacuum. The PAW files are O, Zn, In_d, Ga_d, H, Al_GW, C and Cl_GW. Each energy is the difference of two self-consistent total energies, with and without the hole (ΔSCF). The hole is spherical and has no spin, and the rest of the core is frozen. The runs have no spin. The electron leaves the slab. Our own classical correction turns the thin slab, with a hole in every cell, into a thick solid with one hole. It treats the hole as a charge in a layered dielectric (after Komsa and Pasquarello, Phys. Rev. Lett. 110, 095505, 2013), whose permittivity is the slab's own answer to a field in r²SCAN. With a hole the bands' fillings are held, with few or no empty bands, so VASP's warnings of too few bands and of their order are expected. The energy is minimised until a step gains under 3 meV, or for at most 16 steps (twice, if those still gain over 30), in PBEsol from the ground state's orbitals, and then in each other functional from the last one's. That aims at the state which grows out of the ground state, though where the hole pulls an empty level down, electrons can drift into it. Charges are Bader's, from critic2, and count the hole's own. They're only a rough guide to a shift, since a hole makes its atom's basin swell, and the border between two atoms of one element moves easily. So a species' gain of Bader electrons overstates what the hole draws from the slab, most of all where its atom is bonded to the surface. A bond here is a distance within about 0.4 Å of the sum of two covalent radii.", "scale": "The calculation gives only differences, so each functional is made to match one measured line of each element, which no shift depends on: Al 2p3/2 at 72.7 eV from the Fermi level in aluminium (as given by Preobrajenski et al., 2021), with HSE06 made to match r²SCAN on AlCl3 gas instead; Cl 2p3/2 at 207.39 eV in HCl gas (as given by Beach, 1985); C 1s at 290.84 eV in CH4 gas (as given by Wang and Chong, 2025); Zn 2p3/2 at 1021.8 eV from the Fermi level in zinc (as given by the X-Ray Data Booklet), with HSE06 made to match r²SCAN on ZnMe2 gas instead; O 1s at 539.9 eV in H2O gas (as given by Ozaki et al., 2016); Ga 2p3/2 at 1116.4 eV from the Fermi level in gallium (as given by the X-Ray Data Booklet), with HSE06 made to match r²SCAN on GaMe3 gas instead; In 3d5/2 at 443.9 eV from the Fermi level in indium (as given by the X-Ray Data Booklet), with HSE06 made to match r²SCAN on InMe3 gas instead. ", "known_errors": "Our lab check was on OH, water and small molecules on oxides, half of them on TiO₂. r²SCAN missed 14 measured shifts between two lines of one element in one sample by 0.30 eV on average, or 11% of their mean size (HSE06 by 0.31 eV and PBEsol by 0.29 eV), and by 1.1 at most, and had the right sign in 14 of the 14 of 0.2 eV or more. It missed 4 distances between lines of unlike elements by 0.34 eV on average, or 0.16% (HSE06 by 0.26 eV and PBEsol by 0.53 eV), and by 0.5 at most. That met our own marks. It had no case like this one, with such a species on this sort of substrate, so these values' errors may be larger. The scale of Al, Zn, Ga and In is set in a metallic crystal, and carries over to other materials less well. On such scales r²SCAN's binding energies of gases were off from measurements by -0.1 to +0.1 eV for Sn, -1.2 to -0.3 eV for Ti, -1.1 to -0.3 eV for Cr, +0.3 to +0.4 eV for Fe and +0.2 to +0.9 eV for Co (at most 0.3%), and no other element was tested. A distance between such a line and another element's has that error too, and shifts between like compounds should be surer. On the molecules by which we chose the PAW files, r²SCAN's shifts differed on average from those of all-electron PySCF, whose whole core relaxes, by 0.15 eV for Al (6%; 6 molecules; 0.09 eV in the final-state part alone), 0.09 eV for Cl (3%; 7 molecules; 0.03 eV in the final-state part alone), 0.05 eV for C (1%; 10 molecules; 0.03 eV in the final-state part alone), 0.14 eV for Zn (6%; 3 molecules; 0.29 eV in the final-state part alone), 0.03 eV for O (2%; 8 molecules; 0.05 eV in the final-state part alone), 0.04 eV for Ga (2%; 4 molecules; 0.29 eV in the final-state part alone) and 0.04 eV for In (2%; 3 molecules; 0.08 eV in the final-state part alone). In tests on a few insulators and semiconductors, a line moved by 0.03 eV on average and 0.16 at most with the holes twice as far apart, at the same coverage (21 holes, in PBEsol); by 0.03 eV on average and 0.10 at most with a thicker slab (9 holes, in PBEsol); by 0.01 eV on average and 0.08 at most with a finer k-mesh (15 holes, in PBEsol); by 0.03 eV on average and 0.13 at most with a cutoff of 600 eV and exact projectors (9 holes, in r²SCAN). Between our thin slabs of one compound, the distance of the substrate's own lines from each other varies by up to about 0.4 eV (0.7 in SrTiO₃). No shift of a surface species from a free molecule was checked against measurements, and such a one also has the error of the face's vacuum level. The lines are for this coverage, and include the field of the species in the other cells. In three PBEsol tests outside metals, a quarter of the coverage moved a line by 0.14 to 0.37 eV, or 14 to 27% of the species' change to the vacuum level. A line also depends on its structure: bonds 0.02 Å shorter moved one molecule's Hf 4f by 0.22 eV.", "substrate": {"about": "Its own lines are of a hole on one atom near the clean slab's middle, which is only 5 Å under its outermost atoms, moved by their initial-state shifts to the mean of that element's atoms there.", "binding_energy_eV": {"In 3d5/2": {"r²SCAN": 450.38, "HSE06": 450.5, "PBEsol": 450.19}, "Ga 2p3/2": {"r²SCAN": 1123.01, "HSE06": 1123.15, "PBEsol": 1122.76}, "Zn 2p3/2": {"r²SCAN": 1027.16, "HSE06": 1027.3, "PBEsol": 1027.0}, "O 1s": {"r²SCAN": 536.04, "HSE06": 536.05, "PBEsol": 536.09}}, "standard_deviation_of_those_atoms'_levels_in_r²SCAN_eV": {"In": 0.25, "Ga": 0.2, "Zn": 0.23, "O": 0.27}, "electronic_permittivity_in_the_slab's_middle_in_r²SCAN": 4.2, "change_of_the_vacuum_level_from_the_clean_face's_in_r²SCAN_eV": -0.15}, "lines": [{"line": "Al 2p3/2", "atom": "Al1", "which_is": "Al in AlMe2Cl, bonded to 2 C and Cl, and to O of the surface", "atoms_like_it_with_itself": 1, "bond_lengths_ang": {"C": [1.94, 1.95], "Cl": [2.39], "surface O": [1.82]}, "height_over_the_clean_face's_outermost_heavy_atom_ang": 1.2, "binding_energy_eV": {"r²SCAN": 79.14, "HSE06": 79.15, "PBEsol": 78.98}, "shifts": [{"from": "free AlMe2Cl's Al bonded to 2 C and Cl", "eV": {"r²SCAN": -1.31, "HSE06": -1.28, "PBEsol": -1.39}, "initial-state_part_in_r²SCAN_eV": -0.14, "final-state_part_in_r²SCAN_eV": -1.17}], "in_r²SCAN": {"bader_charge_without_and_with_the_hole_e": [2.32, 2.44], "species'_gain_of_bader_electrons_with_the_hole": 0.2, "correction_for_the_hole's_images_already_included_eV": 3.06}}, {"line": "Cl 2p3/2", "atom": "Cl2", "which_is": "Cl in AlMe2Cl, bonded to Al, and to Zn of the surface", "atoms_like_it_with_itself": 1, "bond_lengths_ang": {"Al": [2.39], "surface Zn": [2.3]}, "height_over_the_clean_face's_outermost_heavy_atom_ang": 0.5, "binding_energy_eV": {"r²SCAN": 205.2, "HSE06": 205.23, "PBEsol": 205.12}, "shifts": [{"from": "free AlMe2Cl's Cl bonded to Al", "eV": {"r²SCAN": -0.15, "HSE06": -0.1, "PBEsol": -0.25}, "initial-state_part_in_r²SCAN_eV": 1.43, "final-state_part_in_r²SCAN_eV": -1.58}], "in_r²SCAN": {"bader_charge_without_and_with_the_hole_e": [-0.73, -0.01], "species'_gain_of_bader_electrons_with_the_hole": 0.21, "correction_for_the_hole's_images_already_included_eV": 2.9}}, {"line": "C 1s", "atom": "C3", "which_is": "C in AlMe2Cl, bonded to 3 H and Al", "atoms_like_it_with_itself": 2, "bond_lengths_ang": {"H": [1.09, 1.09, 1.09], "Al": [1.94]}, "height_over_the_clean_face's_outermost_heavy_atom_ang": 2.5, "binding_energy_eV": {"r²SCAN": 289.0, "HSE06": 289.08, "PBEsol": 289.04}, "shifts": [{"from": "free AlMe2Cl's C bonded to 3 H and Al", "eV": {"r²SCAN": -0.91, "HSE06": -0.86, "PBEsol": -0.95}, "initial-state_part_in_r²SCAN_eV": -0.04, "final-state_part_in_r²SCAN_eV": -0.87}], "in_r²SCAN": {"bader_charge_without_and_with_the_hole_e": [-0.66, -1.35], "species'_gain_of_bader_electrons_with_the_hole": 0.11, "range_of_the_like_atoms'_initial-state_shifts_from_this_one_eV": [0.0, 0.07], "correction_for_the_hole's_images_already_included_eV": 3.28}}, {"line": "Zn 2p3/2", "atom": "Zn4", "which_is": "surface Zn bonded to 3 O, and to Cl of the species", "atoms_like_it_with_itself": 1, "bond_lengths_ang": {"O": [1.89, 1.97, 2.05], "species Cl": [2.3]}, "height_over_the_clean_face's_outermost_heavy_atom_ang": -1.6, "binding_energy_eV": {"r²SCAN": 1027.52, "HSE06": 1027.65, "PBEsol": 1027.36}, "shifts": [{"from": "the substrate's own line", "eV": {"r²SCAN": 0.36, "HSE06": 0.36, "PBEsol": 0.37}, "initial-state_part_in_r²SCAN_eV": 0.28, "final-state_part_in_r²SCAN_eV": 0.08}], "in_r²SCAN": {"bader_charge_without_and_with_the_hole_e": [1.28, 1.86], "correction_for_the_hole's_images_already_included_eV": 2.67}}, {"line": "O 1s", "atom": "O5", "which_is": "surface O bonded to 2 Ga, and to Al of the species", "atoms_like_it_with_itself": 1, "bond_lengths_ang": {"Ga": [1.89, 1.9], "species Al": [1.82]}, "height_over_the_clean_face's_outermost_heavy_atom_ang": -0.4, "binding_energy_eV": {"r²SCAN": 537.33, "HSE06": 537.37, "PBEsol": 537.33}, "shifts": [{"from": "the substrate's own line", "eV": {"r²SCAN": 1.29, "HSE06": 1.32, "PBEsol": 1.25}, "initial-state_part_in_r²SCAN_eV": 0.79, "final-state_part_in_r²SCAN_eV": 0.5}], "in_r²SCAN": {"bader_charge_without_and_with_the_hole_e": [-1.39, -0.84], "correction_for_the_hole's_images_already_included_eV": 2.8}}], "agreement_of_the_functionals": {"shifts_whose_sign_they_agree_on": 4, "shifts_whose_sign_they_disagree_on": 0, "other_shifts_within_0.1_eV_of_zero_in_one_or_more": 1, "their_mean_span": "0.09 eV, or 11% of the shifts' mean size"}, "clean_face's_top_atoms'_binding_energies_in_r²SCAN_eV": ["Zn bonded to 3 O, 3.0 Å deep: 1027.48", "Zn bonded to 3 O, 1.9 Å deep: 1028.13", "O bonded to Ga and In, 0.0 Å deep: 535.19", "O bonded to 2 Ga and Zn, 3.1 Å deep: 536.43", "O bonded to Zn and 2 Ga, 0.9 Å deep: 537.14", "O bonded to Ga, Zn and In, 2.0 Å deep: 536.06", "O bonded to Ga, Zn and In, 2.1 Å deep: 536.50", "O bonded to 3 Ga, 2.8 Å deep: 535.98", "O bonded to 3 Ga, 1.5 Å deep: 537.15", "O bonded to 2 Ga, 0.4 Å deep: 535.70"], "structure": {"about": "In Å, with z along the outward normal. The atoms with lines are numbered, and the rest of the species and the slab's nearest atoms follow.", "cell_ang": [[10.829, 0.0, 0.0], [0.318, 10.751, 0.0], [0.0, 0.0, 25.0]], "atoms": ["Al1 0.00 0.00 0.00", "Cl2 1.97 1.14 -0.71", "C3 0.67 -1.25 1.33", "Zn4 1.53 2.08 -2.76", "O5 -0.39 -0.86 -1.55", "H 1.12 -0.73 2.18", "H 1.44 -1.91 0.92", "H -0.13 -1.89 1.73", "C -1.31 1.43 0.20", "H -2.31 1.03 0.43", "H -1.42 2.06 -0.69", "H -1.05 2.10 1.02", "O 1.83 3.90 -3.17", "Ga 0.76 -2.01 -2.50", "Ga -0.83 0.15 -3.10", "O -0.34 1.87 -3.35", "O 2.81 0.81 -3.72", "O 0.42 -1.00 -3.97", "Zn 3.71 -0.63 -2.62", "O 2.57 -1.96 -2.05", "Ga 2.33 0.49 -5.48", "In 3.09 3.98 -4.91", "O -2.12 -0.43 -4.28", "O 2.41 2.27 -6.03", "Zn 4.82 1.62 -3.54", "Ga 0.72 5.33 -3.50", "O 1.29 6.90 -2.68", "O 4.66 3.46 -3.54", "In -1.13 3.16 -4.88"]}, "run_times": ["the ground state of a slab in VASP, in PBEsol and then r²SCAN and then HSE06, with its answer to a field (103 atoms): 1,040 s on 16 vCPUs (Intel Xeon).", "a core hole of a slab in VASP, in PBEsol and then r²SCAN and then HSE06, 5 runs (103 atoms): 924 to 1,351 s each on 16 vCPUs (AMD EPYC)."]}